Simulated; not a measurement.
{"formula": "V4Ge2CN", "space_group": "P-3m1", "property": "relaxed structure and formation energy", "method": {"name": "r²SCAN", "program": "dft", "known_error": "On magnetic metals in our tests, it missed measured formation enthalpies by 0.08 eV per atom and volumes by 2% on average. Its competing phases and elements may have used one too. Put on one zero, their energies agreed within 0.13 meV per atom in nine of ten, but about one magnetic run in fifty ended in another state."}, "notes": ["A learned potential took the relaxation's first steps, and DFT finished it. No distortion of lower symmetry was looked for, except any that an order of spins or orbitals brings, so the crystal may be unstable against one.", "The hull is built from a list of measured and predicted phases of these elements, in the same method. Most of those were relaxed by a learned potential and then loosely by DFT, which in a few left the potential's cell as it was.", "In our tests the cohesive energies of 22 transition metals missed by 0.4 eV per atom on average, and a compound carries its elements' errors in proportion.", "The states at the Fermi level are averaged over about 0.1 eV.", "A label such as V1 counts that element's sites, in the structure's order.", "Our list of phases has no other structure of this formula, so none was compared."], "caution": "Some of these results are doubtful; see the notes after them.", "structure": {"cell": {"a": 2.999, "c": 12.129}, "sites": [["V", "2d", "1/3", "2/3", 0.0875], ["V", "2d", "1/3", "2/3", 0.4147], ["Ge", "2d", "1/3", "2/3", 0.7499], ["C", "1a", 0, 0, 0], ["N", "1b", 0, 0, 0.5]], "relaxed_in": "r²SCAN", "before_relaxation": {"source": "a calculated one, made by putting other elements into a structure from the Materials Project or the Crystallography Open Database and relaxing it with the learned potential PET-OMat", "space_group": "P-3m1", "cell": {"a": 3.009, "c": 12.074}, "sites": [["V", "2d", "1/3", "2/3", 0.0892], ["V", "2d", "1/3", "2/3", 0.4148], ["Ge", "2d", "1/3", "2/3", 0.7485], ["C", "1a", 0, 0, 0], ["N", "1b", 0, 0, 0.5]]}}, "values": {"formation_energy_eV_per_atom": -0.665, "energy_above_hull_meV_per_atom": 37, "cohesive_energy_eV_per_atom": 5.52, "band_gap_eV": 0.0, "states_at_fermi_level_per_eV_per_atom": 0.6, "unenhanced_sommerfeld_coefficient_mJ_per_K2_per_mol_of_atoms": 1.42, "density_g_per_cm3": 6.59, "volume_Å3_per_atom": 11.81, "magnetic_order": "antiferromagnetic", "kind_of_order_is_decided_in_this_method": true, "net_moment_μB_per_formula_unit": 0.0, "dimensions_of_bonding": 3, "is_polar": false, "nearest_neighbours_Å": {"V–N": 2.02, "V–C": 2.03, "V–Ge": 2.63}, "neighbours": {"V1": "3 C at 2.03 Å, 3 Ge at 2.63 Å and 9 V (3 at 2.74 and 6 at 3.00 Å)", "V2": "3 N at 2.02 Å, 3 Ge at 2.64 Å and 9 V (3 at 2.70 and 6 at 3.00 Å)", "Ge": "6 V (3 at 2.63 and 3 at 2.64 Å) and 6 Ge at 3.00 Å [anticuboctahedron]", "C": "6 V at 2.03 Å [CV₆ octahedron, angles 85 to 95°]", "N": "6 V at 2.02 Å [NV₆ octahedron, angles 84 to 96°]"}, "lowest_mixture_of_other_formulas": [{"formula": "V2GeC", "space_group": "P6_3/mmc", "share_of_atoms": 0.438, "formation_energy_eV_per_atom": -0.536, "structure_is_from": "the Materials Project"}, {"formula": "V10Ge6C", "space_group": "P-31m", "share_of_atoms": 0.266, "formation_energy_eV_per_atom": -0.481, "structure_is_by_analogy": true}, {"formula": "VN", "space_group": "P-6m2", "share_of_atoms": 0.25, "formation_energy_eV_per_atom": -1.355, "structure_is_from": "the Materials Project"}, {"formula": "Ge", "share_of_atoms": 0.047}], "energy_above_that_mixture_meV_per_atom": 37}, "notes_on_the_results": {"notes": ["Through its 3 C, V1 shares edges with 3 V, and corners with 9 V (V–C–V 95 to 180°). Through its 3 N, V2 shares edges with 3 V, and corners with 9 V (V–N–V 96 to 180°). That count leaves out Ge.", "The formation energy is relative to bcc V, diamond Ge, graphite and N₂ molecules.", "DFT often gives a metal weak moments that the real one lacks, so this one's may not be real."]}, "run_times": {"relaxation_and_ground_state": ["The learned potential PET-OMat, first guess at the structure, which DFT may not use (8 atoms): 7 s on 4 vCPUs (AMD EPYC).", "r²SCAN single point, 10 runs (8 atoms): from 6 s (676 k-points, light settings) to 22 s (676 k-points, spin-polarised, light settings) on 4 vCPUs (AMD EPYC), summing to 2.1 min.", "r²SCAN single point, 6 runs (spin-polarised): from 11 s (8 atoms, 1,445 k-points) to 36 s (16 atoms, 384 k-points, light settings) on 16 vCPUs (AMD EPYC), summing to 2.2 min.", "r²SCAN relaxation, 7 runs (8 atoms): from 13 s (588 k-points, spin-polarised, 5 steps) to 27 s (588 k-points, spin-polarised, 8 steps) on 16 vCPUs (AMD EPYC), summing to 2.0 min.", "r²SCAN single point (8 atoms, 676 k-points, spin-polarised, light settings): 2.2 min on 4 vCPUs (AMD EPYC).", "r²SCAN single point with band energies (8 atoms, 1,156 k-points, bands at 298 k-points, spin-polarised): 32 s on 16 vCPUs (AMD EPYC).", "Together these used 95 vCPU-minutes."]}}